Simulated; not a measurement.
{"formula": "CdMnInBr5", "space_group": "C2/c", "property": "orbital make-up of the electronic states", "method": {"name": "r²SCAN+U+rVV10 (U = 1.7 eV on Mn), with Löwdin's projections of the states", "program": "our DFT code", "known_error": "In our tests on eleven compounds of Cr to Ni, VASP's U, which acts on other orbitals than our DFT code's, gave the d states 1 to 9 points more of the valence edge, in one made the lowest empty state another band's, and moved the d states' centre up by up to 0.4 eV and the anion's p down by up to 0.6 in the five where those were compared, while another choice of orbitals often changes a share by 10 to 60% of itself."}, "notes": ["Our DFT code projects the states on free atoms' orbitals, made orthogonal by Löwdin's method, and our own script averages over energy, so counts and shares are approximate.", "A shell's centre is the mean energy of the middle 80% of its filled states, over all its element's atoms, and its marks are the means around their 10% and 90% points. Its count includes its share of the bonds, so a formally empty shell has one too.", "In our tests against measurement (in arXiv:1505.05245 and arXiv:2007.11150), r²SCAN put the d states of Zn and Cd 1.6 to 3.2 eV too high.", "Energies are from the valence-band top, and states are counted down to −12 eV, or −17 for Cd 4d, In 5s, In 5p and Br 4p. A shell may have gaps between its marks, so its centre is a mean and needn't be a level. Weight in a distant band can pull a mark far out, and the centre too.", "The U lowers the filled states of the shell that it acts on and raises the empty ones, so these figures depend on its size.", "The shares of the highest filled and the lowest empty state are means over any states that are degenerate with them. Those within 0.3 eV can differ, since a flatter band nearby can outweigh that state.", "These states are calculated without spin–orbit coupling, which would split Br 4p and In 5p.", "The remaining notes are on the crystal's structure and ground state.", "In our tests on five chlorides and bromides, the gap in r²SCAN with a U was up to 1.5 eV too narrow.", "r²SCAN+U+rVV10 can choose the wrong magnetic order, or give one to a crystal that really has none."], "caution": "Some of these results are doubtful; see the notes after them.", "structure": {"cell": {"a": 9.104, "b": 12.282, "c": 9.739, "beta": 111.13}, "sites": [["Cd", "4a", 0, 0, 0], ["Mn", "4e", 0, 0.3198, 0.25], ["In", "4e", 0, 0.6509, 0.25], ["Br", "4e", 0, 0.9112, 0.25], ["Br", "8f", 0.1278, 0.2039, 0.1134], ["Br", "8f", 0.1871, 0.4307, 0.458]], "relaxed_in": "r²SCAN+U+rVV10 (U = 1.7 eV on Mn)", "starting_structure": "a calculated one from the Alexandria database"}, "values": {"filled_shells": {"Cd 4d": {"electrons_per_atom": 10.0, "centre_eV": -7.95, "lower_mark_eV": -8.1, "upper_mark_eV": -7.8}, "Mn 3d": {"electrons_per_atom": 5.2, "centre_eV": -3.53, "lower_mark_eV": -4.4, "upper_mark_eV": -1.4}, "In 5s": {"electrons_per_atom": 2.0, "centre_eV": -2.06, "lower_mark_eV": -4.3, "upper_mark_eV": -0.1}, "In 5p": {"electrons_per_atom": 0.8, "centre_eV": null, "lower_mark_eV": null, "upper_mark_eV": -1.6}, "Br 4p": {"electrons_per_atom": 5.6, "centre_eV": -2.26, "lower_mark_eV": -4.2, "upper_mark_eV": -1.0}}, "shares_within_0.3_eV_of_the_valence_band_top_percent": {"Br 4p": 51, "In 5s": 44, "Mn 3d": 3, "the rest": 1}, "shares_within_0.3_eV_of_the_conduction_band_bottom_percent": {"Br 4p": 19, "Mn 3d": 11, "In 5p": 6, "In 5s": 1, "the rest": 63}, "shares_of_the_highest_filled_state_percent": {"Br 4p": 50, "In 5s": 47, "Mn 3d": 2, "the rest": 1}, "shares_of_the_lowest_empty_state_percent": {"Br 4p": 18, "Mn 3d": 7, "In 5p": 3, "In 5s": 3, "the rest": 69}}, "ground_state": {"method": "r²SCAN+U+rVV10", "program": "our DFT code", "energy_above_hull_meV_per_atom": 72, "magnetic_order": "antiferromagnetic"}, "notes_on_the_results": {"notes": ["Part of In 5p lies far down, among the s bands, which pull its lower mark down to −14.7 eV, and can pull its centre too, which comes out at −4.62 eV, so neither is given as a value.", "The rest of the states lies in shells that aren't named, such as most elements' outer s, or in no orbital, as between the atoms. At the conduction-band bottom it is so large that the named shells are a poor description. Most metals' empty p shells aren't projected on, so their neighbours' counts and shares take in part of that weight."]}, "run_times": {"this_property": ["Our DFT code, r²SCAN+U+rVV10 single point with density of states (32 atoms, 3×3×3 k-mesh, 210-point k-mesh for the density of states, spin-polarised): 6.7 min on 16 vCPUs (Intel Xeon)."]}}